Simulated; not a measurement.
{"formula": "Rb3NbPoSe3", "space_group": "R3m", "property": "Bader charges", "method": {"name": "r²SCAN+rVV10, with Bader's analysis of the density", "program": "our DFT code", "known_error": "In our tests on over 100 crystals, our DFT code's and VASP's mean charges of an element differed by 0.01 e in the median, and by about 0.3 e at most, in perchlorates, where our DFT code's match a calculation with all the electrons."}, "notes": ["A Bader charge is not an oxidation state: in a salt it's usually smaller, and in an alloy it also counts how the atoms share the space.", "Our own script averages the atoms' charges, and gives any maximum of the density on a bond between two like atoms of a non-metal or metalloid to those atoms.", "The values leave out spin–orbit coupling.", "The remaining notes are on the crystal's structure and ground state.", "Nearly all the compounds of Po from which the hull is built are copies of like elements' compounds, so a missing competing phase is likelier than usual.", "Without spin–orbit coupling, the gap in r²SCAN+rVV10 of a compound of Pb, Bi or Po can be far wider than the real one, as it is in PbTe and Bi₂Te₃.", "With spin–orbit coupling a gap in r²SCAN+rVV10 is usually too narrow, so it needn't be nearer the real one than the gap without."], "structure": {"cell": {"a": 11.22, "c": 8.206}, "sites": [["Rb", "9b", 0.1476, 0.8524, 0], ["Nb", "3a", 0, 0, 0.623], ["Po", "3a", 0, 0, 0.286], ["Se", "9b", 0.2175, 0.7825, 0.3895]], "relaxed_in": "r²SCAN+rVV10", "starting_structure": "a guess, made by putting other elements into another crystal's structure, with its cell estimated from like compounds, by learned potentials and a fit to DFT's volumes"}, "values": {"mean_charges_e": {"Rb": 0.79, "Nb": 1.62, "Po": -0.99, "Se": -1.01}, "mean_basin_volumes_Å3": {"Rb": 30.2, "Nb": 16.9, "Po": 55.2, "Se": 45.0}}, "ground_state": {"method": "r²SCAN+rVV10", "program": "our DFT code", "energy_above_hull_meV_per_atom": 52, "magnetic_order": "none"}, "run_times": {"this_property": ["Our DFT code, r²SCAN+rVV10 single point with Bader charges (8 atoms, 175 k-points): 55 s on 4 vCPUs (Intel Xeon)."]}}